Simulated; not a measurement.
{"material": "HfO2 with Sc on 6.25% of the cation sites and W on 3.12% of the cation sites, stress-free", "series": ["Fluorite oxides with 2 Sc on cation sites and 1 W on cation sites, in a cell of 32 formula units, stress-free: the host changes", "HfO2 with 2 X on cation sites and 1 W on cation sites, in a cell of 32 formula units, stress-free: the element X changes", "HfO2 with 2n Sc on cation sites and n W on cation sites, in a cell of 32 formula units, stress-free: the number n changes"], "method": "Plane-wave PAW DFT in our DFT code, with static nuclei, in a neutral periodic cell of 32 formula units, Hf29Sc2WO64. Structures were searched with the learned potential PET-MAD, which also proposed the steps, and relaxed on r²SCAN+rVV10's forces at the k-point (¼, ¼, ¼). Values in r²SCAN, PBEsol and LDA are each relaxed again in that functional, on its own lattice, and HSE06's are single points on the r²SCAN+rVV10 structures. Energies, gaps and charges are taken on four k-points that include Γ, after a search for lower electronic states, which also tries spin in the main method, and in the others if the gap is narrow. A gap is between the last filled and the first empty level there, a defect's included. The smooth cutoff is centred at 570 eV, or 510 eV in HSE06. The cell's edges are free and its angles held, but for the monoclinic phase's own. The polar phase's long axis is a, its polar and spacer layers alternate along b, and its polar axis is c. Space groups are those of the pure oxides. Each phase was tested for a plateau by relaxing its atoms further, towards 0.001 eV/Å, and then its cell if they moved, and any fall of over 0.5 meV per formula unit was kept. The cations are in one fixed quasi-random arrangement. Coordinations are Hoppe's effective ones, with their weighted bond lengths. The search for the tetragonal phase leans against forms in which Hf and Zr lose their eighth bond, and of two searches for a sevenfold phase, one that keeps it whole is preferred to one that half collapses. Two cells' levels are lined up by the mean electrostatic potential at their O atoms. There is no vibrational, surface or interface energy.", "known_errors": ["The checks against measurements give mean differences, for r²SCAN+rVV10 unless another method is named. Our marks were set beforehand. A value's is in brackets, and changes between compositions or stresses have to be within 50% of their size, with 80% going the right way.", "The polar phase's lattice constants, against measured ones of HfO2 with Ce, Y or Zr and of ZrO2: 0.6% off on 16 values (mark 1%). This met our marks.", "The HSE06 gap, against a film of Hf0.5Zr0.5O2: 6% too high on 1 value (mark 10%). This met our marks.", "The tetragonal phase's energy over the monoclinic's at 0 K, against the heats of that change in hot HfO2 and ZrO2: 28% too high on 2 values (mark 30%); the change is 98% off. This missed our marks.", "Whether the dopants with which one lab found a high remanent polarisation (Y, La, Sr, Ba, Nd, Sm and Er) favour polar over monoclinic HfO2, at 6.25%, more than those with a low one (Al, Ga, In, Mg, Co and Ni): 42 of 42 pairs go the right way. This met our marks. The order within either group wasn't tested.", "Which way HfO2's phases move with more Y, Sr, Ba, Mg or Ce, against experiment: 5 of 6 go the right way. This met our marks. The wrong one is Mg's.", "Other dopants weren't checked, nor the effects of vacancies or strain.", "VASP's r²SCAN+rVV10 differs by 6% on 23 energies (of 36 meV per formula unit on average).", "In undoped crystals, on 33 energies (of 47 meV per formula unit on average), the differences from the RPA are 6% for r²SCAN+rVV10, 33% for r²SCAN, 13% for PBEsol, 35% for LDA and 50% for HSE06.", "A doped cell's stress-free phases are searched twice, the second time harder. So a lower form may remain.", "Another quasi-random arrangement of the dopants changed 84 energies between phases by 24% on average, and 28 meV per formula unit at most."], "energy_over_the_polar_phase_meV_per_formula_unit": {"monoclinic (P2₁/c)": {"r²SCAN+rVV10": -43.2, "r²SCAN": -60.1, "PBEsol": -59.8, "LDA": -49.0, "HSE06": -67.6, "methods_agree_on_the_sign": "yes"}, "antipolar orthorhombic (Pbca)": {"r²SCAN+rVV10": -17.6, "r²SCAN": -13.4, "PBEsol": -14.6, "LDA": -17.1, "HSE06": -10.3, "methods_agree_on_the_sign": "yes"}, "tetragonal (P4₂/nmc)": {"r²SCAN+rVV10": 68.5, "r²SCAN": 64.5, "PBEsol": 64.3, "LDA": 59.5, "HSE06": 62.7, "methods_agree_on_the_sign": "yes"}, "non-polar orthorhombic (Pbcn)": {"r²SCAN+rVV10": 53.4, "r²SCAN": 8.7, "PBEsol": 50.2, "LDA": 110.5, "HSE06": -16.7, "methods_agree_on_the_sign": "no"}}, "lowest_of_these": {"r²SCAN+rVV10": "monoclinic", "r²SCAN": "monoclinic", "PBEsol": "monoclinic", "LDA": "monoclinic", "HSE06": "monoclinic"}, "r²SCAN+rVV10_over_the_polar_phase_in_two_other_quasi_random_arrangements_searched_once_meV_per_formula_unit": [{"monoclinic": -45.9, "antipolar": -19.4, "tetragonal": 55.9, "Pbcn": 45.7}, {"monoclinic": -43.7, "antipolar": -17.2, "Pbcn": 46.7}], "changes": {"from": "HfO2, stress-free", "the monoclinic (P2₁/c) phase's energy over the polar phase's, in meV per formula unit": {"r²SCAN+rVV10": 1.0, "r²SCAN": 1.6, "PBEsol": 1.0, "LDA": 0.6, "HSE06": 1.7, "methods_agree_on_the_sign": "too close to tell"}, "the antipolar orthorhombic (Pbca) phase's energy over the polar phase's, in meV per formula unit": {"r²SCAN+rVV10": 2.2, "r²SCAN": 2.6, "PBEsol": 2.1, "LDA": 1.5, "HSE06": 3.1, "methods_agree_on_the_sign": "too close to tell"}, "the tetragonal (P4₂/nmc) phase's energy over the polar phase's, in meV per formula unit": {"r²SCAN+rVV10": -12.8, "r²SCAN": -18.2, "PBEsol": -11.0, "LDA": -8.8, "HSE06": -14.5, "methods_agree_on_the_sign": "yes"}, "the non-polar orthorhombic (Pbcn) phase's energy over the polar phase's, in meV per formula unit": {"r²SCAN+rVV10": -12.5, "r²SCAN": -11.7, "PBEsol": -12.4, "LDA": -12.5, "HSE06": -12.6, "methods_agree_on_the_sign": "yes"}, "the polar phase's gap, in eV": {"r²SCAN+rVV10": -2.1, "r²SCAN": -2.07, "PBEsol": -1.85, "LDA": -1.87, "HSE06": -2.2, "methods_agree_on_the_sign": "yes"}, "the polar phase's last filled and first empty levels, in eV": {"HSE06": [0.07, -2.13]}}, "phases": {"polar orthorhombic (Pca2₁)": {"search": "PET-MAD relaxed 51 starts, of which 51 kept this phase, and r²SCAN+rVV10 refined 2.", "r²SCAN+rVV10": {"a_b_c_A": [5.228, 5.008, 5.039], "volume_per_cation_site_A3": 32.98, "by_element": {"Sc": {"coordination": 6.5, "bond_A": 2.149, "bader_charge_e": 2.13}, "Hf": {"coordination": 6.7, "bond_A": 2.129, "bader_charge_e": 2.73}, "W": {"coordination": 6.3, "bond_A": 1.968, "bader_charge_e": 3.14}, "O": {"coordination": 3.4, "bond_A": 2.12, "bader_charge_e": -1.35}}, "mean_anion_shifts_from_fluorite_A": {"tetragonal_along_a": 0.354, "polar_along_c": 0.283, "antipolar_along_c": 0.285}, "rms_shift_from_the_pure_phase_A": 0.06}, "r²SCAN": {"a_b_c_A": [5.245, 5.021, 5.055]}, "PBEsol": {"a_b_c_A": [5.225, 5.008, 5.037]}, "LDA": {"a_b_c_A": [5.177, 4.968, 4.992]}, "gap_eV": {"r²SCAN+rVV10": 2.88, "r²SCAN": 2.91, "PBEsol": 2.53, "LDA": 2.5, "HSE06": 3.94}}, "monoclinic (P2₁/c)": {"search": "PET-MAD relaxed 51 starts, of which 51 kept this phase, and r²SCAN+rVV10 refined 2.", "r²SCAN+rVV10": {"a_b_c_A": [5.255, 5.083, 5.175], "angles_deg": [90.0, 90.0, 99.3], "volume_per_cation_site_A3": 34.1, "by_element": {"Sc": {"coordination": 6.4, "bond_A": 2.142, "bader_charge_e": 2.12}, "Hf": {"coordination": 6.7, "bond_A": 2.124, "bader_charge_e": 2.72}, "W": {"coordination": 6.3, "bond_A": 1.968, "bader_charge_e": 3.14}, "O": {"coordination": 3.4, "bond_A": 2.119, "bader_charge_e": -1.35}}}, "r²SCAN": {"a_b_c_A": [5.29, 5.106, 5.173], "angles_deg": [90.0, 90.0, 99.5]}, "PBEsol": {"a_b_c_A": [5.265, 5.089, 5.168], "angles_deg": [90.0, 90.0, 99.6]}, "LDA": {"a_b_c_A": [5.207, 5.04, 5.133], "angles_deg": [90.0, 90.0, 99.6]}, "gap_eV": {"r²SCAN+rVV10": 2.77, "r²SCAN": 2.76, "PBEsol": 2.4, "LDA": 2.39, "HSE06": 3.8}, "last_filled_and_first_empty_levels'_shifts_from_the_polar_phase_eV": {"HSE06": [0.04, -0.1]}}, "antipolar orthorhombic (Pbca)": {"search": "PET-MAD relaxed 51 starts, of which 51 kept this phase, and r²SCAN+rVV10 refined 2.", "r²SCAN+rVV10": {"a_b_c_A": [5.212, 4.982, 5.042], "volume_per_cation_site_A3": 32.73, "by_element": {"Sc": {"coordination": 6.8, "bond_A": 2.163, "bader_charge_e": 2.14}, "Hf": {"coordination": 6.8, "bond_A": 2.131, "bader_charge_e": 2.73}, "W": {"coordination": 6.6, "bond_A": 1.983, "bader_charge_e": 3.15}, "O": {"coordination": 3.4, "bond_A": 2.123, "bader_charge_e": -1.35}}}, "r²SCAN": {"a_b_c_A": [5.221, 4.998, 5.057]}, "PBEsol": {"a_b_c_A": [5.21, 4.982, 5.04]}, "LDA": {"a_b_c_A": [5.169, 4.939, 4.995]}, "gap_eV": {"r²SCAN+rVV10": 2.92, "r²SCAN": 2.92, "PBEsol": 2.55, "LDA": 2.55, "HSE06": 3.98}, "last_filled_and_first_empty_levels'_shifts_from_the_polar_phase_eV": {"HSE06": [-0.13, -0.09]}}, "tetragonal (P4₂/nmc)": {"search": "PET-MAD relaxed 67 starts, of which 52 kept this phase, and r²SCAN+rVV10 refined 10.", "r²SCAN+rVV10": {"a_b_c_A": [5.172, 5.048, 5.047], "volume_per_cation_site_A3": 32.94, "by_element": {"Sc": {"coordination": 6.4, "bond_A": 2.156, "bader_charge_e": 2.14}, "Hf": {"coordination": 6.6, "bond_A": 2.136, "bader_charge_e": 2.74}, "W": {"coordination": 4.3, "bond_A": 1.843, "bader_charge_e": 3.09}, "O": {"coordination": 3.2, "bond_A": 2.12, "bader_charge_e": -1.36}}, "rms_shift_from_the_pure_phase_A": 0.14, "share_of_Hf_and_Zr_with_eight_bonds_of_those_that_vacancies_allow": 0.97}, "r²SCAN": {"a_b_c_A": [5.218, 5.073, 5.075]}, "PBEsol": {"a_b_c_A": [5.164, 5.045, 5.045]}, "LDA": {"a_b_c_A": [5.098, 5.005, 5.0]}, "gap_eV": {"r²SCAN+rVV10": 3.2, "r²SCAN": 3.3, "PBEsol": 2.82, "LDA": 2.74, "HSE06": 4.25}, "last_filled_and_first_empty_levels'_shifts_from_the_polar_phase_eV": {"HSE06": [-0.14, 0.17]}}, "non-polar orthorhombic (Pbcn)": {"search": "PET-MAD relaxed 51 starts, of which 51 kept this phase, and r²SCAN+rVV10 refined 2.", "r²SCAN+rVV10": {"a_b_c_A": [5.713, 4.888, 5.199], "volume_per_cation_site_A3": 36.3, "by_element": {"Sc": {"coordination": 5.9, "bond_A": 2.104, "bader_charge_e": 2.15}, "Hf": {"coordination": 5.8, "bond_A": 2.078, "bader_charge_e": 2.74}, "W": {"coordination": 5.6, "bond_A": 1.913, "bader_charge_e": 3.18}, "O": {"coordination": 2.9, "bond_A": 2.07, "bader_charge_e": -1.36}}}, "r²SCAN": {"a_b_c_A": [5.737, 4.894, 5.217]}, "PBEsol": {"a_b_c_A": [5.715, 4.892, 5.196]}, "LDA": {"a_b_c_A": [5.645, 4.867, 5.144]}, "gap_eV": {"r²SCAN+rVV10": 3.44, "r²SCAN": 3.44, "PBEsol": 3.08, "LDA": 3.07, "HSE06": 4.49}, "last_filled_and_first_empty_levels'_shifts_from_the_polar_phase_eV": {"HSE06": [-0.36, 0.19]}}}, "r²SCAN+rVV10_structure_of_the_polar_phase": {"cell_A": [[10.456, 0.0, 0.0], [0.0, 10.017, 0.0], [0.0, 0.0, 10.078]], "fractional_positions": {"Sc": "0.0157 0.0082 0.0000; 0.5197 0.5033 0.5057", "Hf": "0.0171 0.0094 0.4990; 0.9830 0.2392 0.2489; 0.9850 0.2391 0.7494; 0.0153 0.5091 0.9990; 0.0130 0.5094 0.5005; 0.9807 0.7461 0.2524; 0.9822 0.7438 0.7520; 0.2323 0.0103 0.2474; 0.2324 0.0083 0.7496; 0.2625 0.2380 0.9931; 0.2691 0.2411 0.4995; 0.2347 0.5095 0.7492; 0.2691 0.7464 0.9967; 0.2644 0.7417 0.5022; 0.5156 0.0102 0.0016; 0.5163 0.0057 0.5008; 0.4883 0.2419 0.2565; 0.4844 0.2408 0.7500; 0.5179 0.5074 0.9980; 0.4847 0.7410 0.2499; 0.4848 0.7378 0.7463; 0.7347 0.0098 0.2491; 0.7345 0.0090 0.7515; 0.7682 0.2397 0.0003; 0.7672 0.2419 0.5012; 0.7311 0.5096 0.2517; 0.7336 0.5084 0.7500; 0.7679 0.7426 0.9988; 0.7624 0.7395 0.5005", "W": "0.2324 0.5116 0.2489", "O": "0.1336 0.1527 0.1265; 0.1188 0.1466 0.3746; 0.1329 0.1443 0.6230; 0.1212 0.1485 0.8722; 0.0712 0.4198 0.1911; 0.1892 0.4161 0.4175; 0.0691 0.4090 0.6765; 0.1840 0.4123 0.9327; 0.1445 0.6382 0.1315; 0.1149 0.6411 0.3717; 0.1315 0.6450 0.6248; 0.1171 0.6461 0.8781; 0.0684 0.9091 0.1826; 0.1841 0.9101 0.4292; 0.0665 0.9099 0.6783; 0.1849 0.9106 0.9281; 0.3819 0.1174 0.1261; 0.3672 0.1020 0.3750; 0.3826 0.1052 0.6240; 0.3681 0.1022 0.8748; 0.3091 0.3587 0.1901; 0.4340 0.3360 0.4324; 0.3155 0.3387 0.6817; 0.4315 0.3387 0.9333; 0.3780 0.5982 0.1279; 0.3508 0.6041 0.3643; 0.3807 0.6042 0.6213; 0.3688 0.6053 0.8744; 0.3190 0.8425 0.1767; 0.4342 0.8339 0.4320; 0.3165 0.8388 0.6808; 0.4366 0.8381 0.9315; 0.6338 0.1462 0.1263; 0.6176 0.1435 0.3757; 0.6334 0.1445 0.6253; 0.6160 0.1458 0.8765; 0.5640 0.4097 0.1797; 0.6858 0.4070 0.4274; 0.5680 0.4093 0.6876; 0.6850 0.4111 0.9335; 0.6307 0.6456 0.1241; 0.6143 0.6448 0.3745; 0.6335 0.6447 0.6265; 0.6187 0.6460 0.8748; 0.5640 0.9128 0.1838; 0.6846 0.9112 0.4320; 0.5653 0.9103 0.6815; 0.6834 0.9133 0.9343; 0.8817 0.1053 0.1256; 0.8686 0.1059 0.3742; 0.8838 0.1033 0.6243; 0.8655 0.1094 0.8723; 0.8208 0.3436 0.1799; 0.9380 0.3379 0.4322; 0.8184 0.3398 0.6803; 0.9371 0.3399 0.9322; 0.8868 0.6083 0.1254; 0.8647 0.6044 0.3760; 0.8828 0.6051 0.6253; 0.8683 0.6022 0.8757; 0.8134 0.8384 0.1830; 0.9335 0.8383 0.4319; 0.8146 0.8387 0.6821; 0.9318 0.8389 0.9296"}}, "notes_on_the_results": {"doubts": ["Of the Hf and Zr that could have eight bonds in the tetragonal cell, fewer keep them in r²SCAN (45%) than in r²SCAN+rVV10 (97%). So that cell has distorted there, and part of the difference between the functionals is one of structure."]}, "run_times": ["one phase's search with PET-MAD, and its r²SCAN+rVV10 relaxations in our DFT code, 20 runs (96 atoms): 133 to 1,402 s each on 8 vCPUs (AMD EPYC, AMD EPYC 9755, Intel Xeon, Intel Xeon 6975P-C).", "tighter r²SCAN+rVV10 relaxations of the phases in our DFT code, 14 runs (96 atoms): 63 to 145 s each on 8 vCPUs (AMD EPYC 9755, Intel Xeon 6975P-C).", "r²SCAN+rVV10 single points in our DFT code, with a search for lower electronic states and Bader charges (96 atoms): 2,922 s on 8 vCPUs (AMD EPYC 9755).", "the phases, bands and saddle relaxed again in r²SCAN, in our DFT code, with steps from PET-MAD (96 atoms): 2,610 s on 8 vCPUs (AMD EPYC 9755).", "tighter r²SCAN relaxations of the phases in our DFT code (96 atoms): 456 s on 8 vCPUs (AMD EPYC 9755).", "r²SCAN single points in our DFT code, with a search for lower electronic states (96 atoms): 1,344 s on 8 vCPUs (AMD EPYC 9755).", "the phases, bands and saddle relaxed again in PBEsol, in our DFT code, with steps from PET-MAD (96 atoms): 1,617 s on 8 vCPUs (AMD EPYC 9755).", "tighter PBEsol relaxations of the phases in our DFT code (96 atoms): 347 s on 8 vCPUs (AMD EPYC 9755).", "PBEsol single points in our DFT code, with a search for lower electronic states (96 atoms): 296 s on 8 vCPUs (AMD EPYC 9755).", "the phases, bands and saddle relaxed again in LDA, in our DFT code, with steps from PET-MAD (96 atoms): 2,436 s on 8 vCPUs (AMD EPYC 9755).", "tighter LDA relaxations of the phases in our DFT code (96 atoms): 231 s on 8 vCPUs (AMD EPYC 9755).", "LDA single points in our DFT code, with a search for lower electronic states (96 atoms): 280 s on 8 vCPUs (AMD EPYC 9755).", "HSE06 single points in our DFT code, with a search for lower electronic states, 2 runs (96 atoms): 79 to 88 s each on one H100.", "r²SCAN+rVV10 single points in our DFT code, with a search for lower electronic states, 3 runs (96 atoms): 269 to 346 s each on 8 vCPUs (AMD EPYC 9755)."]}